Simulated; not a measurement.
{"formula": "CsBeI3", "space_group": "C2/m", "property": "band gap", "method": {"name": "HSE06, without phonons or spin–orbit coupling, but for the values that name the coupling", "program": "dft"}, "notes": ["The change that spin–orbit coupling makes to the gap is from HSE06 made self-consistent with it."], "values": {"band_gap_eV": 5.11, "gap_type": "direct", "valence_top_at": "Γ", "conduction_bottom_at": "Γ", "least_direct_gap_eV": 5.11, "band_gap_with_spin_orbit_eV": 4.84, "least_direct_gap_with_spin_orbit_eV": 4.84}, "structure": {"cell": {"a": 12.419, "b": 10.343, "c": 6.156, "beta": 92.19}, "sites": [["Cs", "4i", 0.1691, 0, 0.74], ["Be", "4g", 0, 0.3463, 0], ["I", "4i", 0.3952, 0, 0.213], ["I", "8j", 0.114, 0.2189, 0.2344]], "relaxed_in": "r²SCAN+rVV10", "starting_structure": "a guess, made by putting other elements into another crystal's structure, and relaxing or resizing it with learned potentials"}, "ground_state": {"method": "r²SCAN+rVV10", "program": "dft", "energy_above_hull_meV_per_atom": 0, "band_gap_eV": 4.56, "band_gap_with_spin_orbit_eV": 4.32, "magnetic_order": "none"}, "notes_on_the_results": {"on_the_method": {"known_error": "In our tests on ten ionic halides to which it gave 4 to 6 eV, HSE06 was 1.1 to 2.6 eV narrower than the measured band gap."}}, "run_times": {"this_property": ["HSE06 single point with band energies, 2 runs (10 atoms, bands at 1 k-point): 11 s (8 k-points) and 15 s (16 k-points) on 16 vCPUs.", "HSE06+SOC single point with band energies (10 atoms, 8 k-points, bands at 1 k-point): 31 s on 16 vCPUs (AMD EPYC).", "Together these used 15 vCPU-minutes."]}}